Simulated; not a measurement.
{"property": "formation energy and charge levels of a defect in a 2D semiconductor or insulator", "host": "monolayer WSe₂ (2H)", "formula": "WSe2", "defect": "an adatom of Te", "symbol": "Te_ad", "series": ["Adatoms on monolayer WSe₂, with what is put in changing", "Monolayers with Te as an adatom, with the host changing"], "method": "Plane-wave PAW DFT in our DFT code, on a free-standing monolayer that repeats only in its plane, with no symmetry and no vibrations. r²SCAN+rVV10 made 79 rough relaxations in a cell of 48 sites at one k-point, from different sites, remade bonds, random moves and net spins, and from the lowest neutral shapes among 120 relaxations in the learned potential PET-MAD and in another. r²SCAN+rVV10 relaxed the lowest few at each charge in the main cell of 108 sites at Γ, and HSE06, which has no dispersion here, relaxed the lowest few of those, and each charge's shape at the next. r²SCAN+rVV10 also tried HSE06's lowest. rev-vdW-DF2 relaxed only r²SCAN+rVV10's lowest, or failing that HSE06's. Each of these three functionals has its own lattice, which is held. Forces were brought under 0.025 eV/Å. The charges from −2 to +2 were tried. The screened hybrid is a single point on HSE06's structure. It is r²SCAN with a share of exact exchange that follows the sheet's calculated screening, from 6% at short range to 100% at long range. Spin–orbit coupling is only in the values that name it, which are single points with any moment along the normal. Each listed charge's lowest state in the main cell was tested by our DFT code's search for lower electronic states. A charged cell is corrected to a lone defect by our own form of the dielectric-slab correction (after Komsa and others, Phys. Rev. X 4, 031044), with r²SCAN+rVV10's static polarisabilities and the far atoms' potentials. The large cell has 243 sites. VASP 6.6.1 repeated r²SCAN+rVV10's structures as single points.", "lab_check_and_known_error": "This kind missed its lab check for levels, sites and ionisation energies, and passed it for the type of doping. The levels were measured by tunnelling in Mo and W dichalcogenides on substrates, while these sheets are free, and are themselves uncertain by 0.1 to 0.35 eV. With spin–orbit shifts added, HSE06's one-electron levels missed 21 measured depths by 0.30 eV on average (14% of the gap, against a mark of 10%), mostly by being shallower, and ordered 87% of clearly different pairs rightly. Its charge transition levels missed 12 by 0.29 eV (15%), the screened hybrid's by 0.27 (14%), and both ordered only 55% rightly. HSE06 had the measured type of doping in 24 of 26 cases, and the site, shape or spin in 10 of 14, some of them measured on thicker crystals, and two hosts' ionisation energies missed by 3% on average. Before doubtful measurements were set aside those were 25 of 29, 10 of 15 and, for three hosts, 6%. No formation energy was checked against a measurement. In r²SCAN+rVV10, and mostly in Mo and W dichalcogenides, a cell about twice as large moved formation energies and levels by 0.02 eV on average (under 1% of the mean energy or gap), though a shallow carrier's can move by 0.2. In that functional VASP repeated 49 formation energies to 0.02 eV on average (0.7% of their mean size), and 99 levels to under 0.01 eV (0.3% of the gap). In 59 cases from across this kind, a search with three times the starts found an HSE06 state that was over 0.1 eV lower (4% of a typical gap) at 10 of 195 charges, by up to 0.85 eV, though at none in a Mo or W dichalcogenide.", "definitions": "A defect counts as named while its guests stay near their sites and no other atom leaves its own by most of a bond. Other defects of the same atoms, such as swaps, weren't searched in full. Charge transition levels are thermodynamic, between the lowest shapes and spins found at each charge, and include the weakly screened energy of charging a sheet in vacuum. Of the band gaps, only the screened hybrid's and G₀W₀'s have that energy too, so a level just beyond another method's edge (a negative depth) can be inside a free sheet's gap. The screened hybrid's depths can be a few tenths of an eV too large, as its gap is mostly wider than G₀W₀'s and lacks spin–orbit coupling. A substrate or a dielectric would narrow the gap, and make donors and acceptors shallower. A carrier spreads over the cell if its mean weight on the outer half of the atoms is over 60% of that on all. A charge that is only such a carrier isn't counted, and a method that doesn't hold a charge has no value for its levels. A defect that is positive at mid-gap acts as a donor, and one that is negative as an acceptor, while a neutral one may still be a deep trap. There two charges are given where a level lies within 0.1 eV, and a neutral defect's spread carrier counts as given up. The screening length is 2π times the in-plane polarisability. One-electron levels are Kohn–Sham eigenvalues above that method's valence band, aligned by the far atoms with no charge correction. They're among the ten bands on either side of the last filled one, less those that spread over the cell. Without spin or spin–orbit coupling each holds two electrons. HSE06's solid reservoirs have r²SCAN+rVV10's cells, which are scaled to its own minimum unless they hold layers, chains or molecules. In a limit that is rich in one of the host's elements, the monolayer sets the other's, and no further compound is considered. A method in which the monolayer is unstable against its elements has no such limits. Heights count from the bent sheet, and nearest atoms are in Å from the defect's middle, with z along the normal. Moments are Hirshfeld's. A small v is a vacancy.", "notes": ["At the charge +2, HSE06 didn't hold a further hole at the defect.", "In HSE06 the level to the charge -2 lies well inside the conduction band, and isn't listed.", "In the screened hybrid the charge +1 is stable over less than 0.15 eV, which is within the method's error."], "host_values": {"lattice_constants_Å": {"HSE06": [3.287], "r²SCAN+rVV10": [3.299], "rev-vdW-DF2": [3.304]}, "bonds_in_HSE06_Å": {"W–Se": [2.52]}, "band_gap_eV": {"HSE06": 2.08, "screened hybrid": 2.58, "r²SCAN+rVV10": 1.7, "rev-vdW-DF2": 1.6, "r²SCAN+rVV10 with spin–orbit coupling": 1.41, "G₀W₀ from r²SCAN, on HSE06's structure": 2.35}, "valence_band_from_the_vacuum_eV": {"HSE06": -5.47, "screened hybrid": -5.77, "r²SCAN+rVV10": -5.34, "rev-vdW-DF2": -5.31, "r²SCAN+rVV10 with spin–orbit coupling": -5.09}, "static_screening_length_in_r²SCAN+rVV10_Å": 44.1, "formation_energy_eV_per_formula_unit": {"HSE06": -1.94, "r²SCAN+rVV10": -1.62, "rev-vdW-DF2": -1.48}}, "formation_energy_when_neutral_eV": {"from solid Te (P3_121)": {"HSE06": 1.61, "r²SCAN+rVV10": 1.63, "rev-vdW-DF2": 1.6, "r²SCAN+rVV10 in the large cell": 1.63, "r²SCAN+rVV10 in VASP": 1.63}}, "energy_released_as_the_free_neutral_atom_joins_the_sheet_eV": {"HSE06": 0.57, "r²SCAN+rVV10": 0.87, "rev-vdW-DF2": 1.05, "r²SCAN+rVV10 in the large cell": 0.87}, "charge_with_the_Fermi_level_at_mid_gap": {"HSE06": "0", "screened hybrid": "0", "r²SCAN+rVV10": "0", "rev-vdW-DF2": "0"}, "charges_stable_within_the_gap": {"HSE06": [0], "screened hybrid": [1, 0, -1]}, "charge_transition_levels": [{"transition": "(+1/0)", "caution": "Some of these results are doubtful; see the notes after them.", "from_the_vacuum_eV": {"HSE06": -5.73, "screened hybrid": -5.72, "r²SCAN+rVV10": -5.63}, "above_the_valence_band_eV": {"HSE06": -0.26, "screened hybrid": 0.05, "r²SCAN+rVV10": -0.28}, "below_the_conduction_band_eV": {"HSE06": 2.34, "screened hybrid": 2.53, "r²SCAN+rVV10": 1.99}, "notes_on_the_results": {"caution": ["The defect overlaps its images, so this value depends on the cell's size. In r²SCAN+rVV10 it moves by -0.14 eV from Γ to the zone's boundary."]}}, {"transition": "(0/-1)", "from_the_vacuum_eV": {"HSE06": -3.33, "screened hybrid": -3.42, "r²SCAN+rVV10": -3.47, "rev-vdW-DF2": -3.63, "r²SCAN+rVV10 with spin–orbit coupling": -3.48, "r²SCAN+rVV10 in the large cell": -3.5, "r²SCAN+rVV10 in VASP": -3.49}, "above_the_valence_band_eV": {"HSE06": 2.15, "screened hybrid": 2.34, "r²SCAN+rVV10": 1.87, "rev-vdW-DF2": 1.69, "r²SCAN+rVV10 with spin–orbit coupling": 1.61, "r²SCAN+rVV10 in the large cell": 1.84}, "below_the_conduction_band_eV": {"HSE06": -0.07, "screened hybrid": 0.23, "r²SCAN+rVV10": -0.17, "rev-vdW-DF2": -0.09, "r²SCAN+rVV10 with spin–orbit coupling": -0.2, "r²SCAN+rVV10 in the large cell": -0.14}}], "agreement_of_the_methods": "HSE06, r²SCAN+rVV10 and rev-vdW-DF2 agree on the sign of the formation energy from the elements, and span 0.03 eV, or 2% of the largest. HSE06, screened hybrid, r²SCAN+rVV10 and rev-vdW-DF2 agree on its charge at mid-gap. From the vacuum, the 3 functionals' (+1/0) levels span 0.10 eV, or 5% of HSE06's gap. From the vacuum, the 4 functionals' (0/-1) levels span 0.30 eV, or 14% of HSE06's gap.", "states": [{"charge": 1, "method": "HSE06", "net_spin_μB": 1, "structure": "One Te lies 2.40 Å beyond the sheet's outer plane of atoms, in line with a site of Se along the normal, with 1 Se at 2.48 Å.", "largest_moments_μB": ["Te 0.37", "W 0.06"], "Bader_charges_e": ["Te +0.11"], "one_electron_levels_in_the_gap_eV": {"HSE06": ["1.79: up, empty, 34% on Se, 34% on W, 32% on Te", "0.16: down, empty, 46% on W, 32% on Te, 22% on Se", "1.86: down, empty, 35% on Se, 35% on W, 30% on Te"]}, "charge_correction_eV": 0.74, "nearest_atoms": ["Te 0.00 0.00 4.06", "Se -0.06 -0.09 1.58", "Se 1.58 2.75 1.67", "Se 3.23 -0.11 1.67", "Se -1.73 2.74 1.67", "Se 1.57 -2.97 1.67"]}, {"charge": 0, "method": "HSE06", "net_spin_μB": 0, "structure": "One Te lies 2.41 Å beyond the sheet's outer plane of atoms, in line with a site of Se along the normal, with 1 Se at 2.47 Å.", "Bader_charges_e": ["Te -0.11"], "one_electron_levels_in_the_gap_eV": {"HSE06": ["0.06 (×2): filled, 47% on W, 31% on Te, 22% on Se", "2.03: empty, 39% on W, 38% on Se, 23% on Te"], "r²SCAN+rVV10 with spin–orbit coupling": ["0.07 (×2): filled", "1.36 (×2): empty"]}, "nearest_atoms": ["Te 0.00 0.00 4.07", "Se 0.00 0.00 1.59", "Se 3.29 0.00 1.67", "Se 1.64 -2.85 1.67", "Se 1.65 2.85 1.67", "Se -1.65 -2.85 1.67", "Se -1.65 2.85 1.67", "Se -3.30 0.00 1.67"], "next_states_found": [{"higher_by_eV": {"HSE06": 0.45}, "net_spin_μB": 2, "structure": "One Te lies 3.00 Å beyond the sheet's outer plane of atoms, bridging two atoms, with 2 Se at 3.42 Å."}]}, {"charge": -1, "method": "HSE06", "net_spin_μB": 1, "structure": "One Te lies 2.71 Å beyond the sheet's outer plane of atoms, leaning from its nearest atom, with 1 Se at 2.90 Å.", "largest_moments_μB": ["Te 0.75", "W 0.09", "Se 0.07"], "Bader_charges_e": ["Te -0.50"], "one_electron_levels_in_the_gap_eV": {"HSE06": ["0.65: up, filled, 79% on Te, 13% on Se, 9% on W", "0.75: up, filled, 85% on Te, 10% on Se, 5% on W", "1.04: up, filled, 54% on Te, 24% on Se, 22% on W", "1.02: down, filled, 84% on Te, 10% on Se, 6% on W", "1.11: down, filled, 70% on Te, 16% on Se, 13% on W"], "r²SCAN+rVV10 with spin–orbit coupling": ["0.18: filled", "0.35: filled", "0.65: filled", "0.85: filled", "0.92: filled"]}, "charge_correction_eV": 0.97, "nearest_atoms": ["Te 0.00 0.00 4.37", "Se -0.95 0.57 1.70", "Se 0.67 -2.26 1.69", "Se 2.30 0.58 1.69", "Se -2.61 -2.26 1.67", "Se 0.67 3.42 1.67"], "next_states_found": [{"higher_by_eV": {"HSE06": 0.04}, "net_spin_μB": 1, "structure": "One Te lies 2.86 Å beyond the sheet's outer plane of atoms, bridging two atoms, with 2 Se at 3.30 Å."}]}], "run_times": ["r²SCAN+rVV10 single point in our DFT code (48 atoms): 18 s on 4 vCPUs (AMD EPYC).", "r²SCAN+rVV10 rough relaxations of the search, up to eight in turn, in our DFT code, 17 runs (49 atoms): 145 to 8,721 s each on 4 vCPUs (AMD EPYC, Intel Xeon).", "relaxations with a learned potential, and not DFT (49 atoms): 4 s on one shared H100.", "relaxations with the learned potential PET-MAD, and not DFT (49 atoms): 116 s on 16 vCPUs (AMD EPYC).", "r²SCAN+rVV10 single point in our DFT code, 6 runs (108 to 109 atoms): 36 to 253 s each on 16 vCPUs (AMD EPYC, AMD EPYC 9755, Intel Xeon).", "r²SCAN+rVV10 relaxation in our DFT code, 7 runs (109 atoms): 72 to 1,062 s each on 16 vCPUs (AMD EPYC, AMD EPYC 9755, Intel Xeon).", "HSE06 single point in our DFT code (108 atoms): 14 s on one H200.", "HSE06 relaxation in our DFT code, 10 runs (109 atoms): 14 to 61 s each on one H100.", "HSE06 search for a lower electronic state in our DFT code, 5 runs (109 atoms): 47 to 86 s each on one H100.", "r²SCAN+rVV10 search for a lower electronic state in our DFT code, 5 runs (109 atoms): 458 to 1,787 s each on 16 vCPUs (AMD EPYC, Intel Xeon).", "screened hybrid single point in our DFT code (108 atoms): 24 s on one H100.", "screened hybrid single point with a search for a lower electronic state in our DFT code, 4 runs (109 atoms): 46 to 178 s each on one H100.", "rev-vdW-DF2 single point in our DFT code (108 atoms): 27 s on 16 vCPUs (AMD EPYC).", "rev-vdW-DF2 relaxation with a search for a lower electronic state in our DFT code, 4 runs (109 atoms): 99 to 316 s each on 16 vCPUs (AMD EPYC, AMD EPYC 9755, Intel Xeon).", "r²SCAN+rVV10 spin–orbit single point in our DFT code (108 atoms): 14 s on one H100.", "r²SCAN+rVV10 spin–orbit single point with a search for a lower electronic state in our DFT code, 4 runs (109 atoms): 21 to 39 s each on one H100.", "r²SCAN+rVV10 single point in our DFT code (243 atoms): 13 s on one H200.", "r²SCAN+rVV10 relaxation in our DFT code, 4 runs (244 atoms): 15 to 36 s each on one H100."]}